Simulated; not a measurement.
{"formula": "TaFeIrAl", "space_group": "F-43m", "property": "altermagnetism and spin splitting", "method": {"name": "r²SCAN", "program": "dft", "known_error": "Its classing of a given order agreed with a second analysis for all 137 antiferromagnets in our tests, so it is as sure as the calculated order and structure."}, "notes": ["The values leave out spin–orbit coupling.", "The remaining notes are on the crystal's structure and ground state.", "r²SCAN can give a metal moments that are too large, or that the real one lacks, and can choose the wrong order."], "caution": "The crystal's structure or ground state is in some doubt; see the notes after the results.", "structure": {"cell": {"a": 6.111}, "sites": [["Ta", "4a", 0, 0, 0], ["Fe", "4c", 0.25, 0.25, 0.25], ["Ir", "4d", 0.75, 0.75, 0.75], ["Al", "4b", 0.5, 0.5, 0.5]], "relaxed_in": "r²SCAN", "starting_structure": "a calculated one from the Open Quantum Materials Database"}, "values": {"is_altermagnet": false, "largest_spin_moment_within_a_sphere_μB": 1.9}, "ground_state": {"method": "r²SCAN", "program": "dft", "energy_above_hull_meV_per_atom": 0, "magnetic_order": "antiferromagnetic"}, "notes_on_the_results": {"notes": ["In the calculated order, spins are opposed in 2/3 of the Fe–Fe pairs at 4.32 Å and in none at 6.11 Å. The real crystal's pattern can be another.", "It isn't an altermagnet, since a translation takes one spin's atoms to the other's, which makes the two spins' bands the same at every k-point. None of the orders that were searched is one.", "The remaining notes are on the crystal's structure and ground state.", "In its magnetic order, a distortion strains the crystal by up to 0.4%, which is averaged out in the structure that is given."]}}